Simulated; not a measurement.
{"formula": "Mg2In2Se4S", "space_group": "P-3m1", "property": "effective masses", "method": {"name": "r²SCAN+rVV10 without spin–orbit coupling or phonons, as the bare bands' conductivity masses, averaged over each edge's carriers at 300 K", "program": "The DFT code and BoltzTraP2 26.3.1", "known_error": "In our tests against HSE06 with spin–orbit coupling, r²SCAN's mean masses were 8% off for the electrons of 12 semiconductors and 13% off for the holes of nine, which were mostly too light."}, "notes": ["A carrier's mass is the harmonic mean over directions.", "The distance to the next band is the least at one k-point, among the states within 0.1 eV of the edge.", "Spin–orbit coupling on its heavy atoms can change the masses markedly.", "Spin–orbit coupling splits a degenerate valence top, and can make the holes' density-of-states mass lighter.", "Values are capped at 50 mₑ. A heavier mass is only rough, and the interpolation's noise can make it far too light.", "The remaining notes are on the crystal's structure and ground state.", "The gap in r²SCAN+rVV10 is typically 20 to 30% too narrow, by our tests."], "values": {"electron_mass_mₑ": 0.17, "electron_masses_by_direction_mₑ": {"in the ab plane": 0.16, "along c": 0.19}, "electron_density_of_states_mass_mₑ": 0.16, "effective_density_of_conduction_states_at_300_K_per_cm3": 1.7e+18, "conduction_bottom_at": "Γ", "distance_to_the_next_conduction_band_eV": 0.96, "hole_mass_mₑ": 1.9, "hole_masses_by_direction_mₑ": {"in the ab plane": 1.2, "along c": "over 50"}, "hole_density_of_states_mass_mₑ": 3.9, "effective_density_of_valence_states_at_300_K_per_cm3": 1.9e+20, "valence_top_at": "Γ", "distance_to_the_next_valence_band_eV": 0.0}, "structure": {"cell": {"a": 3.977, "c": 16.321}, "sites": [["Mg", "2d", "1/3", "2/3", 0.0901], ["In", "2d", "1/3", "2/3", 0.6745], ["Se", "2d", "1/3", "2/3", 0.403], ["Se", "2d", "1/3", "2/3", 0.8271], ["S", "1a", 0, 0, 0]], "relaxed_in": "r²SCAN+rVV10", "starting_structure": "a calculated one, made by putting other elements into a structure from the Materials Project or the Crystallography Open Database and relaxing it with the learned potential PET-OMat"}, "ground_state": {"method": "r²SCAN+rVV10", "program": "dft", "energy_above_hull_meV_per_atom": 38, "magnetic_order": "none"}, "notes_on_the_results": {"notes": ["Holes, whose edge lies at Γ: 1.25 mₑ in the ab plane and 130 along c, with a harmonic mean of 1.87. Their density-of-states mass, with all bands and valleys, is 3.89 mₑ. Two bands meet at the edge."]}, "run_times": {"this_property": ["r²SCAN+rVV10 single point with band energies, 2 runs (9 atoms, 72 k-points): 11 s (bands at 26 k-points) and 14 s (bands at 38 k-points) on 4 vCPUs (AMD EPYC).", "r²SCAN+rVV10 single point with band energies, 4 runs (9 atoms, 72 k-points): from 9 s (bands at 157 k-points) to 15 s (bands at 320 k-points) on 16 vCPUs (AMD EPYC), summing to 48 s.", "BoltzTraP2, band interpolation and Boltzmann transport (9 atoms, 6 bands, 293 irreducible k-points): 32 s on 4 vCPUs (AMD EPYC).", "Together these used 17 vCPU-minutes."]}}